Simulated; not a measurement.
{"formula": "Gd2OSe2", "space_group": "Pnma", "property": "magnetic ordering temperature, exchange couplings and magnons", "method": {"name": "r²SCAN fit to collinear orders' energies, with a classical Monte Carlo", "program": "The DFT code and UppASD 6.0.2", "known_error": "Our tests had too few crystals with such spins to give its error."}, "notes": ["These values belong to the calculated collinear order, which may well not be the real one, and another order would have others.", "The couplings are from the energies of collinear orders, with the relaxed crystal held. 23 runs were made, in cells of up to 40 atoms. The k-meshes have 12 to 24 points.", "The model leaves out anisotropy, which can hold a collinear order against a small gain.", "The Curie–Weiss temperature is much rougher than an ordering temperature, and can have the wrong sign where couplings compete.", "A coupling's neighbours are the number of such pairs that an atom of its first site has, on average.", "With the same couplings, quantum spins S would have mean-field and Curie–Weiss temperatures (S + 1)/S times as large as these classical ones.", "The model leaves out the spins' dipolar energy, which matters where they order at a few kelvin.", "An element's sites are numbered as they come in the structure.", "The remaining notes are on the crystal's structure and ground state.", "The gap in r²SCAN is typically 20 to 30% too narrow, by our tests.", "r²SCAN can choose the wrong magnetic order, or give one to a crystal that really has none."], "caution": "Some of these results are doubtful; see the notes after them.", "values": {"neel_temperature_K": null, "mean_field_temperature_K": null, "curie_weiss_temperature_K": -24, "model_keeps_the_order": false, "magnon_bandwidth_meV": null, "mean_spins_with_what_they_induce_μB": {"Gd1": 7.0, "Gd2": 7.0}, "chief_couplings": [{"pair": "Gd1–Gd1", "distance_Å": 3.65, "neighbours": 2, "spins": "parallel", "J_meV": -1.16}, {"pair": "Gd1–Gd1", "distance_Å": 3.96, "neighbours": 2, "spins": "parallel", "J_meV": -0.46}, {"pair": "Gd1–Gd1", "distance_Å": 4.87, "neighbours": 2, "spins": "parallel", "J_meV": 0.14}, {"pair": "Gd1–Gd1", "distance_Å": 7.07, "neighbours": 2, "spins": "parallel", "J_meV": -0.05}, {"pair": "Gd1–Gd2", "distance_Å": 3.68, "neighbours": 1, "spins": "opposed", "J_meV": -1.02}, {"pair": "Gd1–Gd2", "distance_Å": 3.8, "neighbours": 2, "spins": "opposed", "J_meV": -1.01}, {"pair": "Gd1–Gd2", "distance_Å": 4.44, "neighbours": 1, "spins": "opposed", "J_meV": -0.41}, {"pair": "Gd1–Gd2", "distance_Å": 5.28, "neighbours": 2, "spins": "parallel", "J_meV": 0.04}, {"pair": "Gd1–Gd2", "distance_Å": 5.41, "neighbours": 2, "spins": "opposed", "J_meV": -0.2}, {"pair": "Gd1–Gd2", "distance_Å": 5.95, "neighbours": 2, "spins": "opposed", "J_meV": -0.55}, {"pair": "Gd1–Gd2", "distance_Å": 6.93, "neighbours": 1, "spins": "parallel", "J_meV": 0.11}, {"pair": "Gd2–Gd2", "distance_Å": 3.96, "neighbours": 2, "spins": "parallel", "J_meV": 0.08}, {"pair": "Gd2–Gd2", "distance_Å": 6.54, "neighbours": 2, "spins": "parallel", "J_meV": 0.05}, {"pair": "Gd2–Gd2", "distance_Å": 6.68, "neighbours": 2, "spins": "parallel", "J_meV": -0.06}]}, "structure": {"cell": {"a": 16.209, "b": 3.962, "c": 7.074}, "sites": [["Gd", "4c", 0.0387, 0.25, 0.198], ["Gd", "4c", 0.1609, 0.25, 0.7593], ["O", "4c", 0.0304, 0.25, 0.8726], ["Se", "4c", 0.3196, 0.25, 0.5513], ["Se", "4c", 0.4012, 0.25, 0.0116]], "relaxed_in": "r²SCAN", "starting_structure": "a measured one from the Crystallography Open Database"}, "ground_state": {"method": "r²SCAN", "program": "dft", "energy_above_hull_meV_per_atom": 0, "magnetic_order": "antiferromagnetic"}, "notes_on_the_results": {"notes": ["They are fitted to E = −Σ J e·e over pairs of unit vectors, so a positive J favours parallel spins. There are 16 couplings, out to 7.1 Å, which take in those of longer bonds. Of the couplings, 2 are too small to tell from none, and taken as none. The fit has no separate term for 2 bonds within that reach, the shortest at 6.69 Å, so their couplings are either missing or taken in by others. The fit misses the energies by 0.02 meV per spin, where those energies span 5.1 meV per spin.", "All of one atom's couplings add up to: Gd1 +2.08, Gd2 +5.25 meV. In such a sum each counts as positive where it favours this order. In the model, parallel spins lie 4.9 meV per spin above this order, with the structure held.", "Cooled in UppASD, the model ends in a spiral or canted state, 0.07 meV per spin below this order. That gain is 3.6% of the cooled state's energy. In that state the Gd1–Gd1 pairs at 3.65 Å that are parallel in this order have a mean cosine of +0.07, and the Gd1–Gd2 pairs at 3.68 Å that are opposed in this order have a mean cosine of −0.58.", "In a classical Monte Carlo (UppASD) the cooled state orders at 8.4 K, against 15 K in mean field. Since that state isn't the collinear order that was calculated, neither of its temperatures is given as a value.", "The remaining notes are on the crystal's structure and ground state.", "An estimate puts this formula's other structure higher. It rests on a stored DFT result in the DFT code's r²SCAN+rVV10, shifted by a fit to the scale of the DFT code's r²SCAN. Only the shift depends on a structure that a learned potential relaxed."]}, "run_times": {"this_property": ["r²SCAN single point, 9 runs (20 atoms, 24 k-points, spin-polarised): 38 to 69 s each on 4 vCPUs (AMD EPYC), summing to 7.6 min.", "r²SCAN single point, 14 runs (40 atoms, spin-polarised): from 13 s to 49 s (both of those: 12 k-points) on 16 vCPUs (AMD EPYC), summing to 6.5 min.", "UppASD, classical Heisenberg Monte Carlo temperature scan with the model's ground state (8 spins and 72 couplings per cell, supercells of some thousands of spins): 47 s on 16 vCPUs (Intel Xeon).", "Together these used 2.5 vCPU-hours."]}}